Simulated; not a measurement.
{"formula": "Zr6Ru5Zn", "space_group": "Immm", "property": "electric field gradients and quadrupole couplings", "method": {"name": "r²SCAN", "program": "dft", "known_error": "In our tests on 74 crystals, 83 quadrupole couplings of various elements lay typically 10% from the measured ones, and within 25% four times in five, though small ones can be far off."}, "notes": ["The gradients are for atoms at rest. Vzz is the tensor's principal value of largest size. A coupling is the size of eQVzz/h, for the isotope's tabulated quadrupole moment Q (Stone, IAEA, INDC(NDS)-0833, 2021). A site's number counts its element's sites in the structure's order."], "caution": "Some of these results are doubtful; see the notes after them.", "values": {"sites": {"Zr1": {"Vzz_1e21_V_per_m2": 3.12, "asymmetry": 0.87, "isotope": "91Zr", "quadrupole_coupling_size_MHz": 13.3, "highest_NQR_line_MHz": 3.59}, "Zr2": {"Vzz_1e21_V_per_m2": 3.12, "asymmetry": 0.06, "isotope": "91Zr", "quadrupole_coupling_size_MHz": 13.3, "highest_NQR_line_MHz": 3.98}, "Ru1": {"Vzz_1e21_V_per_m2": 0.52, "asymmetry": 0.6, "isotope": "101Ru", "quadrupole_coupling_size_MHz": 5.76, "highest_NQR_line_MHz": 1.63}, "Ru2": {"Vzz_1e21_V_per_m2": null}, "Ru3": {"Vzz_1e21_V_per_m2": null}, "Zn": {"Vzz_1e21_V_per_m2": -0.47, "asymmetry": 0.22, "Vzz_axis": "along b", "isotope": "67Zn", "quadrupole_coupling_size_MHz": 1.37, "highest_NQR_line_MHz": 0.408}}}, "structure": {"cell": {"a": 4.623, "b": 6.543, "c": 13.895}, "sites": [["Zr", "4g", 0, 0.2462, 0], ["Zr", "8l", 0, 0.2512, 0.3319], ["Ru", "2b", 0, 0.5, 0.5], ["Ru", "4i", 0, 0, 0.1671], ["Ru", "4j", 0.5, 0, 0.3341], ["Zn", "2c", 0.5, 0.5, 0]], "relaxed_in": "r²SCAN", "starting_structure": "a calculated one from the Alexandria database"}, "ground_state": {"method": "r²SCAN", "program": "dft", "energy_above_hull_meV_per_atom": 36, "magnetic_order": "none"}, "notes_on_the_results": {"notes": ["In 10²¹ V/m², Vzz comes out as +0.05 (asymmetry 0.19) at Ru2 and +0.66 (asymmetry 0.53) at Ru3. That isn't given as a value, since it changes much with the k-points.", "At Zn, a coarser mesh of k-points changes the gradient by 21%.", "At Zr1, Zr2 and Ru1, a coarser mesh of k-points may change the gradient by up to a quarter, or by 0.04 × 10²¹ V/m² where it is small.", "Where the asymmetry is near 1, Vzz's sign and axis say little."]}, "run_times": {"this_property": ["r²SCAN single point with electric field gradients, 2 runs (12 atoms): 9 s (432 k-points) and 15 s (960 k-points) on 16 vCPUs (AMD EPYC)."]}}